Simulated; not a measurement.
{"formula": "SrTiO3", "space_group": "Pm-3m", "property": "the elastic constants, and the bulk, shear and Young's moduli", "method": {"name": "small strains, starting from the crystal as relaxed in AM05", "program": "VASP 6.6.1", "run_in": "AM05", "as_run": ["VASP strained the relaxed crystal, in AM05."], "in_general": "The cell is strained slightly along each independent direction, its atoms are relaxed, and the elastic constants are read from the stresses, in the ground state's own method and magnetic order. The moduli are Hill's means for a dense polycrystal at 0 K. They say how a perfect crystal gives at first, and nothing of when it yields or breaks. Our DFT code, VASP or ABINIT gives the forces and stresses, and our own scripts fit the constants to them. Outside our DFT code they also relax the atoms, and they correct VASP's stress for its cutoff."}, "notes": ["VASP strained the relaxed crystal, in AM05."], "values": {"bulk_modulus_in_GPa": 181, "shear_modulus_in_GPa": 116, "Young's_modulus_in_GPa": 287}, "structure": {"cell": {"a": 3.896}, "sites": [["Sr", "1a", 0, 0, 0], ["Ti", "1b", 0.5, 0.5, 0.5], ["O", "3c", 0, 0.5, 0.5]], "relaxed_in": "AM05", "starting_structure": "a measured one from the Crystallography Open Database"}, "notes_on_the_results": {"notes": ["Elastic constants in GPa (atoms relaxed under strains of about 1%): C₁₁ = 340, C₁₂ = 102, C₄₄ = 114.", "A polycrystal, by Hill's mean: bulk modulus 181 GPa, shear modulus 116 GPa, Young's modulus 287 GPa, Poisson's ratio 0.24."]}, "run_times": {"this_calculation": ["The learned potential PET-OMat, finite-difference Hessian to precondition DFT's relaxation, 2 runs (5 atoms): 1 s each on 4 vCPUs (AMD EPYC).", "VASP, AM05 relaxation in a fixed cell for the elastic constants, 2 runs (5 atoms, 500 k-points, 1 step): 22 to 25 s each on 16 vCPUs (AMD EPYC).", "Together these used 13 vCPU-minutes."]}}